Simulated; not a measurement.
{"formula": "C4H6CdO6", "space_group": "P-1", "property": "band gap", "method": {"name": "HSE06, without phonons or spin–orbit coupling, but for the values that name the coupling", "program": "dft"}, "notes": ["Coordinates of k are in the reciprocal axes of the conventional cell."], "structure": {"cell": {"a": 6.531, "b": 7.634, "c": 7.623, "alpha": 69.29, "beta": 90.03, "gamma": 68.73}, "sites": [["Cd", "2i", 0.1564, 0.3216, 0.3915], ["H", "2i", 0.146, 0.7795, 0.028], ["H", "2i", 0.167, 0.7858, 0.7227], ["H", "2i", 0.2385, 0.5496, 0.8503], ["H", "2i", 0.4342, 0.832, 0.4088], ["H", "2i", 0.4224, 0.6433, 0.5741], ["H", "2i", 0.4869, 0.2046, 0.8526], ["C", "2i", 0.0344, 0.9044, 0.0619], ["C", "2i", 0.0438, 0.1528, 0.7521], ["C", "2i", 0.3551, 0.1883, 0.1188], ["C", "2i", 0.4658, 0.0989, 0.9834], ["O", "2i", -0.0176, 0.6616, 0.3302], ["O", "2i", 0.1376, 0.0263, 0.6789], ["O", "2i", 0.1884, 0.652, 0.7189], ["O", "2i", 0.2906, 0.3777, 0.0749], ["O", "2i", 0.324, 0.0755, 0.2756], ["O", "2i", 0.48, 0.3128, 0.5129]], "relaxed_in": "r²SCAN+rVV10", "starting_structure": "a measured one from the Crystallography Open Database"}, "values": {"band_gap_eV": 4.31, "gap_type": "direct", "valence_top_at": "zone-boundary point k = (0, 0, 0.5)", "conduction_bottom_at": "zone-boundary point k = (0, 0, 0.5)", "least_direct_gap_eV": 4.31, "band_gap_with_spin_orbit_eV": 4.31}, "ground_state": {"method": "r²SCAN+rVV10", "program": "dft", "energy_above_hull_meV_per_atom": 127, "band_gap_eV": 3.15, "magnetic_order": "none"}, "notes_on_the_results": {"notes": ["The valence bands are as high at a point near k = (0.01, 0.17, −0.29), to within 0.01 eV.", "Spin–orbit coupling doesn't change the gap in r²SCAN on this structure, and so is taken not to change HSE06's.", "The remaining notes are on the crystal's structure and ground state.", "Its volume ends 6% smaller than in the measured structure from which it began. The calculation leaves out thermal and zero-point expansion."], "on_the_method": {"known_error": "In our tests on crystals other than halides to which it gave 4 to 6 eV, HSE06 missed 14 measured band gaps by 0.4 eV on average, nearly always too narrow, and 28 edges of absorption by as much, either way."}}, "run_times": {"this_property": ["HSE06 single point with band energies (34 atoms, 18 k-points, bands at 8 k-points): 27 s on 16 vCPUs (AMD EPYC).", "r²SCAN single point, 2 runs (34 atoms): 6 s (36 k-points) and 16 s (120 k-points) on 16 vCPUs (AMD EPYC).", "r²SCAN single point with band energies, 2 runs (34 atoms, 36 k-points): 14 s (bands at 55 k-points) and 18 s (bands at 145 k-points) on 16 vCPUs (AMD EPYC).", "r²SCAN+SOC single point with band energies (34 atoms, 36 k-points, with a search for the band edges over many further k-points): 47 s on 16 vCPUs (AMD EPYC).", "Together these used 34 vCPU-minutes.", "Of these, the runs added for a study of the band edges with spin–orbit coupling (methods run: r²SCAN, r²SCAN+SOC) used 27 vCPU-minutes.", "A calculation may also rest on runs that weren't added for it."]}}